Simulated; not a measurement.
{"step": "TaF5* + AlH3* → AlH3F* + TaF4*", "face": "Al₃Ta(110)", "about": "Part of a network of reactions for the thermal atomic layer deposition of Al3Ta on itself. The slab was cut from the crystal at rev-vdW-DF2's lattice (a = 3.846, c = 8.550 Å), and is 8.1 Å thick, with its lowest 57% of atoms held and Al outermost. In rev-vdW-DF2 it had the lowest surface energy of 23 endings of 9 low-index faces that aren't polar, each in its smallest cell, at chemical potentials midway between those of the film's equilibria with its two neighbouring solids. In rev-vdW-DF2's tests of this slab with Cl, CO and an adatom, a finer k-mesh than the energies' moved an energy of adsorption by up to 0.01 eV (0.7%), a wider cell (where the site was the same) by 0.01 eV (0.6%), and more held layers by 0.04 eV (2.3%), where the percentages are of those energies' mean size.", "method": "Plane-wave PAW DFT in our DFT code. rev-vdW-DF2 made the structures and vibrations, from starts that learned potentials proposed, and r²SCAN+rVV10, optB88-vdW and RPBE are single points on those structures. optB88-vdW is close kin to rev-vdW-DF2, so their agreement shows little, and RPBE has no dispersion, so it binds large fragments too weakly. A star marks what is adsorbed. Each fragment is alone in its cell on a clean face, where a film that grows is crowded and rough. Energies are electronic, with no zero-point energy unless they say so. The slab is Al66Ta18, with its lowest 48 atoms held, in a cell of 1.40 nm² by 25 Å, with a dipole correction. Its k-mesh is 2×2 shifted for structures and 3×3 for energies, which are extrapolated from a Gaussian smearing of 0.2 eV. Each energy had a search for lower electronic states. rev-vdW-DF2's also tested for a magnet, and the other methods have spin only where it found one. Wavenumbers are with the slab held still, so by the reduced mass the stretch of a bond to one of its atoms is too low, by up to about half where that atom is much the lighter. Reactants and products are each at their lowest found, and apart, from runs that aren't among those timed here. For a metal complex that any cycle doses, a whole silane, H2, O2, O3 and N2O, that is only among the forms in which it lands from the gas. Atoms count as bonded within 1.22 times the sum of their covalent radii plus 0.1 Å, and hollows of different stacking aren't told apart.", "search": "The learned potential PET-MAD began 18 scans and 40 guesses with the bonds half made, and refined the lowest, which it also tried at 24 other places. Another learned potential climbed from 32 copies of the lowest tops. DFT tried 1 of the lowest paths, and a lower one may exist. Moves between sites and conformers are taken to be faster than the step. One calculator jumped between all these structures, which is the likely cause of any warning on its trajectory's energy.", "known_errors": ["Against 15 barriers of small molecules on Ru, Rh, Ir and NiAl, derived from measurements (three are those of functionals that match molecular beams, one of them RPBE), the mean absolute error was 0.41 eV (46% of the mean size) in rev-vdW-DF2, 0.50 (55%) in r²SCAN+rVV10, 0.35 (39%) in optB88-vdW and 0.16 (18%) in RPBE. On average rev-vdW-DF2 put the 7 from the gas 0.56 eV (77%) too low, the 5 splittings on the surface 0.29 eV (31%) too low and the 3 recombinations 0.28 eV (22%) too high. In rev-vdW-DF2, 29 differences between them of over 0.2 eV (0.87 on average) were 58% off, and 86% had the right sign. So rev-vdW-DF2 missed our pass mark (0.2 eV and 25%, with differences under 50% off and 85% right in sign). RPBE met it. Trends between faces are barely tested. No measured case had a halogen, a precursor or a large ligand, or was on Mo or a silicide.", "In all 26 whole reactions that were checked against tabulated enthalpies (of metal halides, carbonyls and RuO₄), all four methods put the way from the gaseous precursor to the film too far uphill, by a mean 1.6 to 1.9 eV a molecule (47% to 57% of the mean size). Their spread doesn't show this error, and how it's shared among the steps is unknown.", "A random 162 steps were searched again on PET-MAD alone, about three times as hard and from another seed. In rev-vdW-DF2 its top was over 0.1 eV lower (about 14% of a typical barrier) in 24, and that much higher in 11. Only 10 of the lower ones were converged saddles that lead to the products, and those were at most 0.5 eV lower.", "As a test of the program alone, VASP made r²SCAN+rVV10 single points on the same structures for 1099 steps of smaller fragments without spin. Its barriers differed from our DFT code's by a mean 0.004 eV (0.6% of their mean size), and by at most 0.03."], "outcome": "The top is a saddle that was converged on DFT's forces, with a negative curvature along its mode. DFT relaxations from its two sides gave the structures before and after it. Those could stop at 0.05 eV/Å, so either may be a shelf and no true minimum.", "top_above_the_reactants_eV": {"rev-vdW-DF2": 0.41, "r²SCAN+rVV10": 0.48, "optB88-vdW": 0.42, "RPBE": 0.34, "range": "0.14 eV, 34% of their mean size (0.07 eV without RPBE)"}, "reaction_energy_eV": {"rev-vdW-DF2": -0.15, "r²SCAN+rVV10": -0.07, "optB88-vdW": -0.1, "RPBE": -0.23, "range": "0.16 eV, 116% of their mean size (0.08 eV without RPBE)", "signs": "agree"}, "rates": {"about": "By transition-state theory, at kT/h over the highest in free energy of the top and the two sides, with no tunnelling, diffusion or count of equivalent paths. Where two fragments meet, a constant is per site, and is to be multiplied by both coverages. The adsorbate's atoms vibrate harmonically on a rigid slab, with imaginary modes and those under 50 cm⁻¹ raised to that, which understates the entropy of what is loosely bound.", "°C": [200, 300, 400], "forward": {"rev-vdW-DF2_zero_point_change_to_the_top_eV": -0.04, "rev-vdW-DF2_prefactor_over_the_top_at_300_°C_per_s": "1.5e+13", "log10_rate_constant_per_s": {"rev-vdW-DF2": [9.2, 9.9, 10.5], "r²SCAN+rVV10": [8.5, 9.3, 9.9], "optB88-vdW": [9.2, 9.9, 10.4], "RPBE": [9.9, 10.5, 11.0], "range": [1.4, 1.2, 1.1], "range_without_RPBE": [0.7, 0.6, 0.6]}}, "backward": {"rev-vdW-DF2_zero_point_change_to_the_top_eV": 0.01, "rev-vdW-DF2_prefactor_over_the_top_at_300_°C_per_s": "1.0e+13", "log10_rate_constant_per_s": {"rev-vdW-DF2": [6.9, 8.0, 8.7], "r²SCAN+rVV10": [7.0, 8.0, 8.8], "optB88-vdW": [7.3, 8.3, 9.0], "RPBE": [6.7, 7.9, 8.6], "range": [0.6, 0.4, 0.4], "range_without_RPBE": [0.4, 0.3, 0.3]}}}, "in_rev-vdW-DF2": {"apart": {"TaF5*": "Ta to 4 Al and 1 Ta; F to 1 Al (×4)", "AlH3*": "Al to 2 Al and 1 Ta; H to 1 Al (×2)", "AlH3F*": "Al to 4 Al and 1 Ta; F to 1 Al; H to 1 Al (×3)", "TaF4*": "Ta to 4 Al and 1 Ta; F to 1 Al (×4)"}, "along_the_path": {"before": {"eV_against_the_top_on_the_structures_mesh": -0.25, "parting_Ta1–F5_Å": 2.19, "forming_F5–Al7_Å": 3.18, "bonded": "Ta to 4 Al and 1 Ta; F to 1 Al (×4); Al to 4 Al and 1 Ta; H to 1 Al (×2)"}, "top": {"eV_against_the_top_on_the_structures_mesh": 0.0, "parting_Ta1–F5_Å": 2.99, "forming_F5–Al7_Å": 2.51, "bonded": "Ta to 4 Al and 1 Ta; F to 1 Al (×4); Al to 4 Al and 1 Ta; H to 1 Al (×2)"}, "after": {"eV_against_the_top_on_the_structures_mesh": -0.1, "parting_Ta1–F5_Å": 3.41, "forming_F5–Al7_Å": 1.95, "bonded": "Ta to 4 Al and 1 Ta; F to 1 Al (×4); Al to 4 Al and 1 Ta; H to 1 Al (×2)"}}, "at_the_top": {"bonds_to_the_slab_Å": {"Ta1–Ta(s)": [2.69], "Ta1–Al(s)": [2.94, 2.98, 3.07, 3.15], "F2–Al(s)": [2.01], "F4–Al(s)": [1.84], "F5–Al(s)": [1.74], "F6–Al(s)": [1.98], "Al7–Al(s)": [2.75, 2.76, 3.0, 3.05], "Al7–Ta(s)": [2.83], "H8–Al(s)": [1.8], "H9–Al(s)": [1.72]}, "own_bonds_Å": {"Ta1–F2": 2.01, "Ta1–F3": 1.88, "Ta1–F4": 2.12, "Ta1–F6": 2.02, "Al7–H8": 1.79, "Al7–H9": 1.85, "Al7–H10": 1.59}, "bader_charge_e": -2.97, "bader_charges_e": {"Ta1": 1.68, "F2": -0.8, "F3": -0.64, "F4": -0.85, "F5": -0.91, "F6": -0.81, "Al7": 1.69}, "work_function_eV": {"clean": 4.01, "with_it": 4.55}, "d_band_centre_of_the_bonded_atoms_when_clean_eV": 0.47, "largest_move_of_a_slab_atom_Å": 0.17, "wavenumbers_cm-1": "115i 64 76 88 105 145 158 159 194 202 212 223 241 247 298 350 360 408 459 473 476 495 587 623 629 1025 1104 1194 1373 1856", "structure_Å": "Ta1 0.00 0.00 1.55; F2 -1.29 1.49 1.94; F3 1.64 0.45 2.35; F4 0.93 -1.88 1.82; F5 1.03 2.81 1.66; F6 -1.50 -1.31 1.87; Al7 2.92 4.46 1.51; H8 3.96 3.03 1.80; H9 4.15 5.82 1.69; H10 2.16 4.90 2.83; Ta(s) -0.02 0.12 -1.14; Al(s) 1.38 -2.12 0.05; Al(s) -1.49 2.25 0.09; Al(s) -1.54 -2.05 0.04; Al(s) 1.34 2.39 0.00; Ta(s) 2.65 4.42 -1.31; Al(s) 1.30 6.53 -0.04; Al(s) 4.08 2.36 0.14; Al(s) 4.08 6.53 0.13"}}, "run_times": ["a search for a fragment's poses with the learned potential PET-MAD (90 atoms): 678 s on 16 vCPUs (AMD EPYC).", "a search for a step's saddles with the learned potential PET-MAD (94 atoms): 1,755 s on 16 vCPUs (AMD EPYC).", "rev-vdW-DF2 search for a saddle and its ends in our DFT code, with the learned potential PET-MAD choosing the steps (94 atoms): 969 s on 16 vCPUs (Intel Xeon).", "rev-vdW-DF2 relaxation of a slab in our DFT code (84 atoms): 35 s on 16 vCPUs (AMD EPYC).", "rev-vdW-DF2 single point on a slab in our DFT code, with a search for lower electronic states, 3 runs (84 to 94 atoms): 18 to 251 s each on 16 vCPUs (AMD EPYC).", "r²SCAN+rVV10 single point on a slab in our DFT code, with a search for lower electronic states, 2 runs (84 to 94 atoms): 126 to 616 s each on 16 vCPUs (AMD EPYC, Intel Xeon).", "optB88-vdW single point on a slab in our DFT code, with a search for lower electronic states, 2 runs (84 to 94 atoms): 29 to 65 s each on 16 vCPUs (AMD EPYC, Intel Xeon).", "RPBE single point on a slab in our DFT code, with a search for lower electronic states, 2 runs (84 to 94 atoms): 28 to 47 s each on 16 vCPUs (AMD EPYC).", "searches for saddles and their ends with a learned potential, and not DFT (94 atoms): 21 s on one shared H100.", "rev-vdW-DF2 force constants of an adsorbate by finite differences in our DFT code, 2 runs (94 atoms): 363 to 453 s each on 16 vCPUs (AMD EPYC)."]}